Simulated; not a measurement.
{"material": "ZrRu₂ on Si(001)", "family": "metallic compounds on silicon and germanium", "design": {"semiconductor": "Si", "face": "(001)", "contact": "ZrRu2"}, "name": "ZrRu₂ on Si(001)", "semiconductor": "Si", "semiconductor_face": "(001)", "contact": "ZrRu2", "contact_structure": "relaxed from COD 1539261", "contact_space_group": "P6_3/mmc", "spin": "none, so any magnetic order is left out", "terminating_element": null, "segregated_element": null, "method": "Periodic cells of alternating semiconductor and contact, each with two interfaces and its own orientation of the contact, which takes the strain. The learned potential PET-MAD chose each cell's endings and arrangement. Our DFT code then relaxed all but the semiconductor's middle in r²SCAN (PAW, 480 eV). A barrier joins r²SCAN's Fermi level to the bulk's HSE06 band edges through the electrostatic potential in that middle, with spin–orbit coupling in the valence edge. It and the interface energy are means of the cell's two interfaces. The interface energy is against the bulk semiconductor and the strained contact, whose strain energy is the learned potential's, at the chemical potentials given, and against the pure element for any added atoms. A relaxation has settled once its forces are under 0.12 eV/Å and the next step promises under 0.03 eV, or once they are under 0.35 eV/Å and two steps have gained under 0.03 eV.", "check_against_measurements": {"summary": "This method failed its comparison with measurements on such contacts. Against published barriers of 12 compound contacts on Si and Ge, half of them sputtered nitrides and most with one reading, it was 0.30 eV off (root mean square). The difference between two contacts was 0.36 eV off, which is worse than the 0.26 eV of predicting none, and had the right sign in only 7 of 18 pairs that differ by 0.2 eV or more. Three of the nitrides, including the worst miss, had an amorphous layer at the interface, which the calculation lacks, but it fails without them too. SiGe and interface energies are unchecked. So these values are this method's, and aren't known to be a real contact's.", "properties": {}}, "notes": ["every interface is clean and at 0 K; the search lets the outer 3 to 4 Å of each crystal mix, which for a reactive metal can take up most or all of the contact, as that may be only 11 Å thick", "the search is short and can miss the lowest arrangement, and the barriers have no image lowering or band bending", "the k-mesh is shifted to leave out the zone's centre, so states at a band's very edge aren't sampled; a negative barrier means that the Fermi level lies in the band, and its size is rough", "VASP supplied the band edges' small steps from the k-mesh to the true extrema, and the spin–orbit shift"], "caution": "Some of these results are doubtful; see the notes after them.", "electron_barrier_eV": 0.44, "hole_barrier_eV": 0.68, "hse06_band_gap_eV": 1.12, "interface_energy_J_per_m2": -0.23, "values_are": "means over the cells", "cells_without_a_result": 0, "barrier_standard_error_eV": 0.1, "barrier_standard_error_is": "from the 0.14 eV by which such a contact's cells usually scatter", "chemical_potentials_against_the_elements_eV": {"Si": 0.0, "Zr": -0.61, "Ru": -0.3}, "cells": [{"contact_face": "(10-10)", "contact_strains_percent": [5.8, -4.8], "area_angstrom2": 88.8, "formula": "Ru45Si114Zr27", "electron_barrier_eV": 0.48, "hole_barrier_eV": 0.64, "interface_energy_J_per_m2": -0.39, "depth_of_the_deepest_atom_whose_bonding_differs_from_the_bulks_angstrom": 3.9, "k_mesh": [6, 2, 1], "largest_force_eV_per_angstrom": 0.099, "relaxation_settled": true, "thickest_mixed_layer_angstrom": 2.9, "contact_atoms": 72, "contact_atoms_over_3.6_angstrom_from_the_semiconductors": 37, "structure_from_the_learned_potential": {"lattice_angstrom": [[3.846, 3.846, 0.0], [-11.539, 11.539, 0.0], [1.245, -1.453, 37.995]], "species": ["Ru", "Ru", "Ru", "Ru", "Zr", "Zr", "Zr", "Zr", "Ru", "Ru", "Zr", "Zr", "Zr", "Zr", "Ru", "Ru", "Si", "Si", "Ru", "Si", "Si", "Si", "Si", "Ru", "Si", "Si", "Si", "Si", "Zr", "Ru", "Si", "Si", "Si", "Si", "Si", "Si", "Si", "Si", "Si", "Si", "Si", "Si", "Si", "Si", "Si", "Si", "Si", "Si", "Si", "Si", "Si", "Si", "Si", "Si", "Si", "Si", "Si", "Si", "Si", "Si", "Si", "Si", "Si", "Si", "Si", "Si", "Si", "Si", "Si", "Si", "Si", "Si", "Si", "Si", "Si", "Si", "Si", "Si", "Si", "Si", "Si", "Si", "Si", "Si", "Si", "Si", "Si", "Si", "Si", "Si", "Si", "Si", "Si", "Si", "Si", "Si", "Si", "Si", "Si", "Si", "Si", "Si", "Si", "Si", "Si", "Si", "Si", "Si", "Si", "Si", "Si", "Si", "Si", "Si", "Si", "Si", "Si", "Si", "Si", "Si", "Si", "Si", "Si", "Ru", "Zr", "Ru", "Si", "Zr", "Si", "Si", "Si", "Si", "Si", "Si", "Ru", "Ru", "Si", "Si", "Si", "Ru", "Ru", "Si", "Ru", "Ru", "Zr", "Zr", "Zr", "Zr", "Ru", "Ru", "Zr", "Zr", "Zr", "Zr", "Ru", "Ru", "Ru", "Ru", "Ru", "Ru", "Ru", "Ru", "Ru", "Ru", "Ru", "Ru", "Zr", "Zr", "Zr", "Zr", "Ru", "Ru", "Ru", "Ru", "Zr", "Zr", "Zr", "Zr", "Ru", "Ru", "Ru", "Ru", "Ru", "Ru", "Ru", "Ru"], "cartesian_positions_angstrom": [[-6.226, 6.962, -15.127], [-4.397, 8.798, -15.128], [-0.487, 1.22, -14.999], [1.345, 3.042, -14.984], [-3.537, 6.064, -14.572], [-7.129, 9.656, -14.455], [-9.34, 11.844, -14.377], [-1.349, 3.927, -14.417], [-0.47, 6.961, -14.415], [-6.294, 12.694, -14.126], [-2.29, 8.71, -13.116], [1.301, 5.187, -12.935], [-4.531, 10.931, -12.913], [-8.076, 14.452, -12.851], [-5.312, 7.922, -12.786], [0.381, 2.118, -12.656], [-1.36, 6.141, -12.434], [-7.34, 11.708, -12.278], [-3.329, 4.038, -11.936], [-3.661, 6.537, -11.848], [-6.75, 9.366, -11.666], [-9.658, 12.254, -11.58], [-0.941, 3.826, -11.589], [-9.12, 9.904, -11.345], [-6.296, 6.578, -11.028], [-7.661, 13.317, -10.307], [0.13, 6.097, -10.309], [0.086, 2.065, -10.27], [-4.38, 8.699, -10.186], [-6.404, 11.191, -10.135], [-4.181, 11.702, -10.104], [-3.632, 5.302, -9.904], [-9.294, 9.73, -8.893], [-1.828, 1.884, -8.898], [-9.548, 13.526, -8.851], [-5.696, 5.713, -8.846], [-1.687, 5.777, -8.774], [-6.821, 9.378, -8.688], [-5.926, 11.576, -7.591], [-1.822, 3.808, -7.497], [-9.637, 11.611, -7.493], [-5.749, 7.638, -7.474], [1.951, 3.874, -7.47], [-1.92, 7.665, -7.434], [-7.772, 7.659, -6.194], [-7.742, 11.56, -6.114], [-3.789, 3.858, -6.136], [-3.846, 7.704, -6.096], [-11.53, 11.541, -6.117], [0.042, 3.835, -6.099], [-7.693, 9.616, -4.76], [-7.693, 13.462, -4.76], [-3.846, 5.77, -4.76], [-3.846, 9.616, -4.76], [0.0, 1.923, -4.76], [0.0, 5.77, -4.76], [-5.77, 5.77, -3.4], [-5.77, 9.616, -3.4], [-1.923, 1.923, -3.4], [-1.923, 5.77, -3.4], [-9.616, 9.616, -3.4], [-9.616, 13.462, -3.4], [-5.77, 7.693, -2.04], [-5.77, 11.539, -2.04], [-1.923, 3.846, -2.04], [-1.923, 7.693, -2.04], [-9.616, 11.539, -2.04], [1.923, 3.846, -2.04], [-3.846, 3.846, -0.68], [-3.846, 7.693, -0.68], [-11.539, 11.539, -0.68], [0.0, 3.846, -0.68], [-7.693, 7.693, -0.68], [-7.693, 11.539, -0.68], [-3.846, 5.77, 0.68], [-3.846, 9.616, 0.68], [0.0, 1.923, 0.68], [0.0, 5.77, 0.68], [-7.693, 9.616, 0.68], [-7.693, 13.462, 0.68], [-1.923, 1.923, 2.04], [-1.923, 5.77, 2.04], [-9.616, 9.616, 2.04], [-9.616, 13.462, 2.04], [-5.77, 5.77, 2.04], [-5.77, 9.616, 2.04], [-1.923, 3.846, 3.4], [-1.923, 7.693, 3.4], [-9.616, 11.539, 3.4], [1.923, 3.846, 3.4], [-5.77, 7.693, 3.4], [-5.77, 11.539, 3.4], [-11.539, 11.539, 4.76], [0.0, 3.846, 4.76], [-7.693, 7.693, 4.76], [-7.693, 11.539, 4.76], [-3.846, 3.846, 4.76], [-3.846, 7.693, 4.76], [0.012, 1.928, 6.136], [0.018, 5.759, 6.09], [-7.647, 9.626, 6.163], [-7.696, 13.474, 6.111], [-3.926, 5.757, 6.122], [-3.85, 9.608, 6.128], [-1.946, 5.646, 7.353], [-9.624, 9.665, 7.46], [1.922, 5.757, 7.485], [1.944, 1.951, 7.51], [-1.99, 9.545, 7.57], [-5.699, 9.65, 7.577], [-1.953, 7.444, 8.793], [-9.554, 11.567, 8.846], [-1.964, 3.826, 8.833], [1.924, 3.879, 8.873], [-5.802, 7.67, 8.908], [-5.672, 11.665, 8.916], [-3.851, 6.45, 9.987], [-7.601, 8.632, 10.158], [0.038, 0.087, 10.147], [-0.014, 4.336, 10.148], [-7.729, 11.046, 10.29], [-0.203, 6.658, 10.397], [-4.243, 10.178, 11.185], [-2.376, 4.279, 11.164], [-2.205, 8.46, 11.304], [-5.812, 11.996, 11.389], [-7.655, 13.686, 11.667], [-5.49, 7.688, 11.723], [0.34, 1.253, 12.186], [-8.992, 10.713, 12.338], [-3.421, 6.002, 12.294], [-0.276, 4.313, 12.516], [-1.966, 2.475, 12.632], [-6.433, 10.072, 12.728], [-1.028, 6.628, 12.831], [-9.131, 13.034, 13.436], [-3.533, 9.939, 13.474], [2.236, 3.83, 13.506], [-6.709, 12.607, 13.623], [-5.096, 5.538, 13.908], [-10.903, 11.069, 13.956], [-2.984, 7.57, 14.09], [-5.171, 11.192, 14.612], [0.776, 5.299, 14.521], [-2.354, 4.595, 14.523], [-0.102, 2.374, 14.762], [-5.881, 8.282, 14.877], [-8.175, 10.369, 14.928], [-3.979, 6.543, 16.068], [-9.848, 12.173, 16.123], [-1.016, 7.231, 16.071], [2.524, 3.592, 16.254], [-3.201, 9.484, 16.299], [-6.925, 12.994, 16.356], [-5.972, 10.337, 16.971], [-0.204, 4.529, 16.811], [-7.987, 8.29, 16.94], [-2.234, 2.512, 16.788], [-5.512, 7.898, 17.737], [0.212, 2.084, 17.668], [-8.437, 10.722, 17.8], [-2.615, 4.974, 17.576], [-8.912, 13.168, 18.501], [-3.045, 7.424, 18.407], [-10.88, 11.202, 18.445], [-5.035, 5.446, 18.336], [-3.982, 10.172, 19.229], [1.791, 4.38, 19.158], [-6.129, 12.284, 19.272], [-0.336, 6.55, 19.066], [-6.985, 9.286, 19.28], [-1.2, 3.54, 19.12], [-7.905, 14.093, 20.661], [-2.154, 8.425, 20.564], [0.604, 1.722, 20.628], [-5.145, 7.506, 20.609], [-8.794, 11.117, 20.684], [-2.993, 5.372, 20.51], [-7.929, 8.375, 21.48], [-2.124, 2.596, 21.286], [-6.04, 10.268, 21.496], [-0.253, 4.47, 21.314], [-3.598, 9.785, 22.134], [2.185, 4.0, 22.074], [-6.516, 12.697, 22.193], [-0.724, 6.921, 21.969]]}, "structure_relaxed_in_r2scan": {"lattice_angstrom": [[3.846, 3.846, 0.0], [-11.539, 11.539, 0.0], [1.284, -1.405, 37.949]], "species": ["Ru", "Ru", "Ru", "Ru", "Zr", "Zr", "Zr", "Zr", "Ru", "Ru", "Zr", "Zr", "Zr", "Zr", "Ru", "Ru", "Si", "Si", "Ru", "Si", "Si", "Si", "Si", "Ru", "Si", "Si", "Si", "Si", "Zr", "Ru", "Si", "Si", "Si", "Si", "Si", "Si", "Si", "Si", "Si", "Si", "Si", "Si", "Si", "Si", "Si", "Si", "Si", "Si", "Si", "Si", "Si", "Si", "Si", "Si", "Si", "Si", "Si", "Si", "Si", "Si", "Si", "Si", "Si", "Si", "Si", "Si", "Si", "Si", "Si", "Si", "Si", "Si", "Si", "Si", "Si", "Si", "Si", "Si", "Si", "Si", "Si", "Si", "Si", "Si", "Si", "Si", "Si", "Si", "Si", "Si", "Si", "Si", "Si", "Si", "Si", "Si", "Si", "Si", "Si", "Si", "Si", "Si", "Si", "Si", "Si", "Si", "Si", "Si", "Si", "Si", "Si", "Si", "Si", "Si", "Si", "Si", "Si", "Si", "Si", "Si", "Si", "Si", "Si", "Ru", "Zr", "Ru", "Si", "Zr", "Si", "Si", "Si", "Si", "Si", "Si", "Ru", "Ru", "Si", "Si", "Si", "Ru", "Ru", "Si", "Ru", "Ru", "Zr", "Zr", "Zr", "Zr", "Ru", "Ru", "Zr", "Zr", "Zr", "Zr", "Ru", "Ru", "Ru", "Ru", "Ru", "Ru", "Ru", "Ru", "Ru", "Ru", "Ru", "Ru", "Zr", "Zr", "Zr", "Zr", "Ru", "Ru", "Ru", "Ru", "Zr", "Zr", "Zr", "Zr", "Ru", "Ru", "Ru", "Ru", "Ru", "Ru", "Ru", "Ru"], "cartesian_positions_angstrom": [[-6.238, 6.897, -15.116], [-4.442, 8.75, -15.09], [-0.483, 1.168, -14.985], [1.305, 3.021, -14.98], [-3.566, 5.974, -14.567], [-7.172, 9.606, -14.459], [-9.357, 11.785, -14.371], [-1.345, 3.919, -14.406], [-0.495, 6.928, -14.347], [-6.3, 12.649, -14.113], [-2.355, 8.638, -13.146], [1.28, 5.169, -12.933], [-4.625, 10.879, -12.88], [-8.081, 14.408, -12.884], [-5.406, 7.812, -12.771], [0.392, 2.082, -12.674], [-1.444, 6.055, -12.446], [-7.354, 11.618, -12.317], [-3.238, 4.101, -11.955], [-3.698, 6.514, -11.86], [-6.806, 9.322, -11.686], [-9.638, 12.228, -11.623], [-0.884, 3.808, -11.593], [-9.203, 9.897, -11.225], [-6.384, 6.471, -10.999], [-7.656, 13.292, -10.318], [0.131, 6.124, -10.351], [0.09, 2.035, -10.276], [-4.45, 8.57, -10.198], [-6.476, 11.121, -10.126], [-4.265, 11.654, -10.114], [-3.623, 5.315, -9.902], [-9.273, 9.843, -8.82], [-1.843, 1.931, -8.915], [-9.519, 13.587, -8.852], [-5.681, 5.73, -8.835], [-1.664, 5.794, -8.801], [-6.856, 9.288, -8.724], [-5.897, 11.672, -7.633], [-1.814, 3.839, -7.496], [-9.613, 11.704, -7.455], [-5.748, 7.645, -7.446], [1.954, 3.929, -7.473], [-1.905, 7.66, -7.432], [-7.783, 7.655, -6.19], [-7.701, 11.563, -6.116], [-3.778, 3.864, -6.134], [-3.833, 7.7, -6.089], [-11.529, 11.554, -6.115], [0.046, 3.838, -6.098], [-7.693, 9.616, -4.76], [-7.693, 13.462, -4.76], [-3.846, 5.77, -4.76], [-3.846, 9.616, -4.76], [0.0, 1.923, -4.76], [0.0, 5.77, -4.76], [-5.77, 5.77, -3.4], [-5.77, 9.616, -3.4], [-1.923, 1.923, -3.4], [-1.923, 5.77, -3.4], [-9.616, 9.616, -3.4], [-9.616, 13.462, -3.4], [-5.77, 7.693, -2.04], [-5.77, 11.539, -2.04], [-1.923, 3.846, -2.04], [-1.923, 7.693, -2.04], [-9.616, 11.539, -2.04], [1.923, 3.846, -2.04], [-3.846, 3.846, -0.68], [-3.846, 7.693, -0.68], [-11.539, 11.539, -0.68], [0.0, 3.846, -0.68], [-7.693, 7.693, -0.68], [-7.693, 11.539, -0.68], [-3.846, 5.77, 0.68], [-3.846, 9.616, 0.68], [0.0, 1.923, 0.68], [0.0, 5.77, 0.68], [-7.693, 9.616, 0.68], [-7.693, 13.462, 0.68], [-1.923, 1.923, 2.04], [-1.923, 5.77, 2.04], [-9.616, 9.616, 2.04], [-9.616, 13.462, 2.04], [-5.77, 5.77, 2.04], [-5.77, 9.616, 2.04], [-1.923, 3.846, 3.4], [-1.923, 7.693, 3.4], [-9.616, 11.539, 3.4], [1.923, 3.846, 3.4], [-5.77, 7.693, 3.4], [-5.77, 11.539, 3.4], [-11.539, 11.539, 4.76], [0.0, 3.846, 4.76], [-7.693, 7.693, 4.76], [-7.693, 11.539, 4.76], [-3.846, 3.846, 4.76], [-3.846, 7.693, 4.76], [0.01, 1.929, 6.138], [0.026, 5.761, 6.091], [-7.65, 9.63, 6.16], [-7.695, 13.475, 6.108], [-3.911, 5.753, 6.124], [-3.853, 9.608, 6.116], [-1.93, 5.647, 7.367], [-9.626, 9.665, 7.461], [1.919, 5.764, 7.499], [1.945, 1.952, 7.504], [-1.99, 9.546, 7.554], [-5.702, 9.649, 7.573], [-1.99, 7.451, 8.799], [-9.552, 11.572, 8.842], [-1.964, 3.833, 8.848], [1.93, 3.871, 8.873], [-5.801, 7.663, 8.897], [-5.655, 11.659, 8.894], [-3.891, 6.516, 9.977], [-7.615, 8.658, 10.105], [0.042, 0.073, 10.165], [-0.012, 4.392, 10.122], [-7.734, 11.062, 10.313], [-0.207, 6.687, 10.414], [-4.262, 10.139, 11.169], [-2.372, 4.306, 11.164], [-2.21, 8.469, 11.339], [-5.808, 11.996, 11.392], [-7.65, 13.646, 11.64], [-5.584, 7.705, 11.722], [0.332, 1.279, 12.18], [-8.975, 10.689, 12.34], [-3.485, 6.015, 12.269], [-0.308, 4.291, 12.522], [-1.939, 2.456, 12.609], [-6.438, 10.101, 12.761], [-1.115, 6.593, 12.862], [-9.123, 13.056, 13.431], [-3.544, 9.912, 13.476], [2.246, 3.836, 13.498], [-6.679, 12.633, 13.63], [-5.114, 5.472, 13.912], [-10.889, 11.121, 13.945], [-3.032, 7.54, 14.108], [-5.152, 11.19, 14.624], [0.753, 5.301, 14.474], [-2.421, 4.567, 14.493], [-0.097, 2.414, 14.801], [-5.893, 8.275, 14.917], [-8.137, 10.41, 14.97], [-4.024, 6.561, 16.043], [-9.776, 12.158, 16.104], [-1.057, 7.176, 16.053], [2.564, 3.591, 16.251], [-3.168, 9.462, 16.283], [-6.897, 13.005, 16.365], [-5.926, 10.391, 16.987], [-0.176, 4.512, 16.81], [-7.95, 8.318, 16.93], [-2.201, 2.505, 16.762], [-5.482, 7.917, 17.776], [0.225, 2.077, 17.677], [-8.405, 10.73, 17.868], [-2.635, 4.926, 17.491], [-8.904, 13.166, 18.494], [-3.041, 7.388, 18.398], [-10.843, 11.216, 18.433], [-5.026, 5.426, 18.313], [-3.956, 10.173, 19.216], [1.811, 4.381, 19.139], [-6.11, 12.308, 19.29], [-0.342, 6.505, 19.023], [-6.96, 9.28, 19.285], [-1.212, 3.526, 19.12], [-7.893, 14.106, 20.62], [-2.153, 8.381, 20.524], [0.602, 1.743, 20.603], [-5.126, 7.488, 20.587], [-8.78, 11.128, 20.677], [-2.996, 5.324, 20.461], [-7.922, 8.367, 21.449], [-2.139, 2.592, 21.274], [-6.01, 10.27, 21.478], [-0.208, 4.479, 21.29], [-3.568, 9.769, 22.072], [2.233, 4.024, 22.051], [-6.522, 12.689, 22.166], [-0.753, 6.883, 21.92]]}}, {"contact_face": "(0001)", "contact_strains_percent": [5.8, 1.8], "area_angstrom2": 74.0, "formula": "Ru41Si85Zr22", "electron_barrier_eV": 0.41, "hole_barrier_eV": 0.71, "interface_energy_J_per_m2": -0.06, "rough_electron_barriers_at_the_semiconductors_upper_and_lower_faces_from_the_field_in_its_middle_eV": [0.29, 0.53], "depth_of_the_deepest_atom_whose_bonding_differs_from_the_bulks_angstrom": 4.0, "k_mesh": [6, 2, 1], "largest_force_eV_per_angstrom": 0.067, "relaxation_settled": true, "thickest_mixed_layer_angstrom": 2.5, "contact_atoms": 63, "contact_atoms_over_3.6_angstrom_from_the_semiconductors": 36, "structure_from_the_learned_potential": {"lattice_angstrom": [[3.846, 3.846, 0.0], [-11.539, 7.693, 0.0], [5.217, -4.436, 36.427]], "species": ["Ru", "Ru", "Ru", "Ru", "Ru", "Ru", "Ru", "Ru", "Ru", "Zr", "Zr", "Zr", "Ru", "Ru", "Ru", "Zr", "Zr", "Zr", "Si", "Si", "Si", "Si", "Si", "Ru", "Si", "Ru", "Si", "Si", "Si", "Si", "Si", "Si", "Si", "Si", "Si", "Si", "Si", "Si", "Si", "Si", "Si", "Si", "Si", "Si", "Si", "Si", "Si", "Si", "Si", "Si", "Si", "Si", "Si", "Si", "Si", "Si", "Si", "Si", "Si", "Si", "Si", "Si", "Si", "Si", "Si", "Si", "Si", "Si", "Si", "Si", "Si", "Si", "Si", "Si", "Si", "Si", "Si", "Si", "Si", "Si", "Si", "Si", "Si", "Si", "Si", "Si", "Si", "Si", "Si", "Si", "Si", "Si", "Si", "Si", "Si", "Zr", "Si", "Si", "Si", "Si", "Ru", "Si", "Ru", "Ru", "Si", "Si", "Si", "Si", "Si", "Zr", "Zr", "Zr", "Ru", "Ru", "Ru", "Ru", "Ru", "Ru", "Ru", "Ru", "Ru", "Zr", "Zr", "Zr", "Ru", "Ru", "Ru", "Zr", "Zr", "Zr", "Ru", "Ru", "Ru", "Ru", "Ru", "Ru", "Ru", "Ru", "Ru", "Zr", "Zr", "Zr", "Ru", "Ru", "Ru", "Zr", "Zr", "Zr"], "cartesian_positions_angstrom": [[-2.455, 3.361, -14.212], [-5.099, 4.033, -14.193], [1.989, 4.69, -14.159], [-3.141, 6.02, -14.146], [-3.704, 8.521, -14.092], [-8.814, 9.785, -14.095], [0.078, 2.75, -14.096], [-8.142, 7.31, -14.048], [-6.317, 9.22, -14.052], [-0.666, 5.23, -12.72], [-10.641, 7.925, -12.695], [-5.651, 6.774, -12.477], [-3.664, 4.495, -12.109], [1.621, 3.205, -11.937], [-4.685, 9.55, -11.898], [-1.497, 2.195, -11.74], [-2.667, 7.583, -11.561], [-7.781, 8.995, -11.424], [-4.016, 2.864, -10.392], [0.235, 4.2, -10.257], [3.382, 3.923, -10.216], [-7.382, 6.641, -10.049], [-3.977, 5.626, -10.062], [-9.695, 7.43, -9.887], [-5.618, 8.823, -9.743], [-2.08, 4.027, -9.734], [1.753, 2.15, -9.583], [-1.954, 1.717, -9.008], [-1.967, 6.283, -8.993], [-5.779, 5.758, -8.612], [1.911, 3.67, -7.624], [-9.635, 7.622, -7.611], [-5.689, 7.808, -7.561], [-1.905, 3.825, -7.468], [-5.797, 3.896, -7.258], [3.842, 3.824, -6.189], [-3.904, 7.708, -6.061], [-7.69, 7.733, -6.217], [0.032, 3.823, -6.151], [-3.8, 3.842, -6.074], [0.0, 1.923, -4.76], [-7.693, 5.77, -4.76], [-7.693, 9.616, -4.76], [0.0, 5.77, -4.76], [-3.846, 5.77, -4.76], [-5.77, 9.616, -3.4], [-1.923, 5.77, -3.4], [-5.77, 5.77, -3.4], [1.923, 1.923, -3.4], [-1.923, 1.923, -3.4], [-9.616, 7.693, -2.04], [-1.923, 7.693, -2.04], [-5.77, 7.693, -2.04], [1.923, 3.846, -2.04], [-1.923, 3.846, -2.04], [-3.846, 7.693, -0.68], [0.0, 3.846, -0.68], [-3.846, 3.846, -0.68], [-7.693, 7.693, -0.68], [3.846, 3.846, -0.68], [-7.693, 5.77, 0.68], [0.0, 5.77, 0.68], [-3.846, 5.77, 0.68], [-7.693, 9.616, 0.68], [0.0, 1.923, 0.68], [-1.923, 5.77, 2.04], [1.923, 1.923, 2.04], [-1.923, 1.923, 2.04], [-5.77, 5.77, 2.04], [-5.77, 9.616, 2.04], [-1.923, 7.693, 3.4], [1.923, 3.846, 3.4], [-1.923, 3.846, 3.4], [-5.77, 7.693, 3.4], [-9.616, 7.693, 3.4], [0.0, 3.846, 4.76], [-7.693, 7.693, 4.76], [3.846, 3.846, 4.76], [-3.846, 3.846, 4.76], [-3.846, 7.693, 4.76], [-0.056, 5.769, 6.073], [-7.695, 9.614, 6.1], [0.074, 1.914, 6.065], [-3.877, 5.772, 6.215], [-7.671, 5.774, 6.176], [-1.921, 1.829, 7.23], [-5.803, 9.73, 7.466], [-1.9, 5.853, 7.546], [-9.575, 9.6, 7.505], [-5.799, 5.795, 7.681], [-1.727, 3.687, 8.515], [2.094, 3.902, 8.708], [-5.771, 7.881, 8.847], [-9.685, 7.725, 8.927], [-5.534, 3.612, 9.393], [-3.404, 5.318, 9.906], [0.052, 3.044, 9.817], [-7.726, 7.674, 10.122], [0.039, 0.676, 10.267], [-3.962, 7.998, 10.316], [-6.138, 5.838, 10.24], [-2.618, 2.822, 10.581], [1.575, 4.324, 10.984], [-9.533, 7.874, 11.707], [-7.831, 5.905, 12.009], [2.591, 2.544, 12.065], [-4.726, 6.361, 12.175], [-2.413, 4.453, 12.275], [0.02, 5.248, 12.379], [-1.824, 7.339, 12.315], [-0.277, 2.264, 12.479], [-6.638, 8.682, 12.437], [-7.469, 11.058, 13.826], [1.593, 4.157, 13.932], [-4.31, 7.995, 13.926], [-6.27, 6.007, 14.051], [-3.163, 2.853, 14.117], [-3.655, 5.415, 14.098], [-8.725, 6.78, 14.068], [-9.55, 9.186, 14.141], [-1.127, 4.616, 14.336], [-6.859, 8.636, 15.48], [-1.749, 7.295, 15.472], [-0.463, 2.135, 15.544], [-9.933, 7.663, 16.132], [-4.754, 6.562, 16.102], [0.558, 5.095, 16.168], [2.521, 3.018, 16.546], [-7.7, 5.608, 16.541], [-2.653, 4.334, 16.625], [-6.515, 10.002, 18.166], [-5.178, 4.9, 18.131], [-0.036, 3.624, 18.218], [-8.329, 8.153, 18.116], [-3.178, 6.908, 18.163], [-1.876, 1.8, 18.226], [-5.854, 7.58, 18.162], [-0.723, 6.287, 18.186], [0.553, 1.176, 18.179], [2.518, 3.043, 19.67], [-7.713, 5.598, 19.654], [-2.584, 4.322, 19.732], [-9.839, 7.743, 20.182], [-4.726, 6.399, 20.217], [0.386, 5.225, 20.272], [-6.847, 8.577, 20.699], [-1.747, 7.308, 20.732], [-0.448, 2.184, 20.825]]}, "structure_relaxed_in_r2scan": {"lattice_angstrom": [[3.846, 3.846, 0.0], [-11.539, 7.693, 0.0], [5.258, -4.405, 36.347]], "species": ["Ru", "Ru", "Ru", "Ru", "Ru", "Ru", "Ru", "Ru", "Ru", "Zr", "Zr", "Zr", "Ru", "Ru", "Ru", "Zr", "Zr", "Zr", "Si", "Si", "Si", "Si", "Si", "Ru", "Si", "Ru", "Si", "Si", "Si", "Si", "Si", "Si", "Si", "Si", "Si", "Si", "Si", "Si", "Si", "Si", "Si", "Si", "Si", "Si", "Si", "Si", "Si", "Si", "Si", "Si", "Si", "Si", "Si", "Si", "Si", "Si", "Si", "Si", "Si", "Si", "Si", "Si", "Si", "Si", "Si", "Si", "Si", "Si", "Si", "Si", "Si", "Si", "Si", "Si", "Si", "Si", "Si", "Si", "Si", "Si", "Si", "Si", "Si", "Si", "Si", "Si", "Si", "Si", "Si", "Si", "Si", "Si", "Si", "Si", "Si", "Zr", "Si", "Si", "Si", "Si", "Ru", "Si", "Ru", "Ru", "Si", "Si", "Si", "Si", "Si", "Zr", "Zr", "Zr", "Ru", "Ru", "Ru", "Ru", "Ru", "Ru", "Ru", "Ru", "Ru", "Zr", "Zr", "Zr", "Ru", "Ru", "Ru", "Zr", "Zr", "Zr", "Ru", "Ru", "Ru", "Ru", "Ru", "Ru", "Ru", "Ru", "Ru", "Zr", "Zr", "Zr", "Ru", "Ru", "Ru", "Zr", "Zr", "Zr"], "cartesian_positions_angstrom": [[-2.501, 3.336, -14.165], [-5.161, 3.985, -14.168], [2.038, 4.694, -14.113], [-3.169, 6.028, -14.171], [-3.731, 8.52, -14.064], [-8.858, 9.773, -14.042], [0.048, 2.79, -14.031], [-8.132, 7.337, -14.025], [-6.35, 9.227, -14.028], [-0.758, 5.204, -12.66], [-10.574, 7.976, -12.62], [-5.663, 6.805, -12.495], [-3.71, 4.547, -12.116], [1.595, 3.217, -11.882], [-4.671, 9.56, -11.897], [-1.578, 2.147, -11.698], [-2.69, 7.643, -11.562], [-7.744, 9.047, -11.361], [-4.043, 2.919, -10.44], [0.223, 4.236, -10.216], [3.377, 3.919, -10.133], [-7.373, 6.637, -10.043], [-3.982, 5.643, -10.071], [-9.69, 7.438, -9.883], [-5.578, 8.832, -9.736], [-2.092, 4.032, -9.708], [1.723, 2.126, -9.602], [-1.964, 1.742, -8.958], [-1.972, 6.286, -9.028], [-5.766, 5.755, -8.595], [1.897, 3.665, -7.609], [-9.634, 7.588, -7.594], [-5.672, 7.808, -7.555], [-1.899, 3.74, -7.432], [-5.792, 3.877, -7.265], [3.84, 3.823, -6.184], [-3.892, 7.705, -6.055], [-7.688, 7.732, -6.217], [0.029, 3.826, -6.138], [-3.798, 3.843, -6.074], [0.0, 1.923, -4.76], [-7.693, 5.77, -4.76], [-7.693, 9.616, -4.76], [0.0, 5.77, -4.76], [-3.846, 5.77, -4.76], [-5.77, 9.616, -3.4], [-1.923, 5.77, -3.4], [-5.77, 5.77, -3.4], [1.923, 1.923, -3.4], [-1.923, 1.923, -3.4], [-9.616, 7.693, -2.04], [-1.923, 7.693, -2.04], [-5.77, 7.693, -2.04], [1.923, 3.846, -2.04], [-1.923, 3.846, -2.04], [-3.846, 7.693, -0.68], [0.0, 3.846, -0.68], [-3.846, 3.846, -0.68], [-7.693, 7.693, -0.68], [3.846, 3.846, -0.68], [-7.693, 5.77, 0.68], [0.0, 5.77, 0.68], [-3.846, 5.77, 0.68], [-7.693, 9.616, 0.68], [0.0, 1.923, 0.68], [-1.923, 5.77, 2.04], [1.923, 1.923, 2.04], [-1.923, 1.923, 2.04], [-5.77, 5.77, 2.04], [-5.77, 9.616, 2.04], [-1.923, 7.693, 3.4], [1.923, 3.846, 3.4], [-1.923, 3.846, 3.4], [-5.77, 7.693, 3.4], [-9.616, 7.693, 3.4], [0.0, 3.846, 4.76], [-7.693, 7.693, 4.76], [3.846, 3.846, 4.76], [-3.846, 3.846, 4.76], [-3.846, 7.693, 4.76], [-0.045, 5.768, 6.06], [-7.709, 9.607, 6.096], [0.078, 1.919, 6.07], [-3.889, 5.772, 6.228], [-7.664, 5.773, 6.177], [-1.919, 1.835, 7.236], [-5.808, 9.696, 7.448], [-1.88, 5.879, 7.521], [-9.577, 9.605, 7.515], [-5.817, 5.745, 7.703], [-1.686, 3.702, 8.517], [2.15, 3.916, 8.709], [-5.788, 7.886, 8.886], [-9.68, 7.704, 8.896], [-5.503, 3.668, 9.323], [-3.372, 5.37, 9.869], [0.114, 3.07, 9.791], [-7.758, 7.674, 10.1], [0.059, 0.703, 10.274], [-4.004, 8.054, 10.366], [-6.153, 5.854, 10.223], [-2.666, 2.86, 10.577], [1.592, 4.356, 10.993], [-9.53, 7.889, 11.678], [-7.841, 5.98, 12.02], [2.55, 2.536, 12.094], [-4.607, 6.342, 12.158], [-2.45, 4.521, 12.271], [-0.016, 5.272, 12.335], [-1.795, 7.405, 12.242], [-0.328, 2.324, 12.474], [-6.557, 8.708, 12.373], [-7.482, 10.98, 13.827], [1.617, 4.199, 13.88], [-4.294, 8.036, 13.902], [-6.226, 6.029, 13.938], [-3.187, 2.87, 14.08], [-3.587, 5.471, 14.157], [-8.706, 6.842, 14.087], [-9.68, 9.198, 14.162], [-1.104, 4.558, 14.311], [-6.885, 8.582, 15.45], [-1.698, 7.35, 15.432], [-0.475, 2.14, 15.54], [-9.939, 7.658, 16.132], [-4.748, 6.567, 16.079], [0.49, 5.131, 16.167], [2.498, 3.016, 16.504], [-7.716, 5.596, 16.496], [-2.615, 4.379, 16.619], [-6.539, 10.0, 18.13], [-5.184, 4.913, 18.112], [-0.053, 3.635, 18.187], [-8.325, 8.154, 18.086], [-3.177, 6.942, 18.145], [-1.886, 1.801, 18.19], [-5.871, 7.562, 18.144], [-0.735, 6.306, 18.159], [0.542, 1.184, 18.154], [2.51, 3.016, 19.595], [-7.731, 5.6, 19.615], [-2.618, 4.335, 19.682], [-9.856, 7.698, 20.159], [-4.774, 6.403, 20.208], [0.424, 5.191, 20.236], [-6.839, 8.572, 20.661], [-1.766, 7.297, 20.74], [-0.451, 2.168, 20.743]]}}], "notes_on_the_results": {"notes": ["the chemical potentials given are in the middle of the range that the two crystals allow; the search could add or remove atoms at those, as if from a reservoir, and the interface energy includes what that gained; had the two crystals been their only source, with pure elements left over, the same cells would give about −0.1 J/m², or less if those elements reacted in turn", "in all of its cells the two crystals have mixed, so the interface isn't abrupt: the barrier there is that of the mixed layer found, and not of the contact's own crystal and face, and the interface energy includes the heat of that reaction, as far as this thin cell and short search let it go"]}, "run_times": ["structure search with the learned potential PET-MAD, 3 runs (148 to 186 atoms): 952 to 1,269 s each on 16 vCPUs (AMD EPYC).", "r²SCAN relaxation in our DFT code, 2 runs (148 to 186 atoms): 298 to 426 s each on 16 vCPUs (AMD EPYC).", "r²SCAN single point in our DFT code (186 atoms): 1,250 s on 16 vCPUs (AMD EPYC).", "r²SCAN single point in our DFT code (148 atoms): 145 s on 16 vCPUs (AMD EPYC)."]}